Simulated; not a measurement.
{"formula": "SrCuSn3", "space_group": "I4mm", "property": "optical response and colour of a metal", "method": {"name": "r²SCAN", "program": "dft", "known_error": "In our tests on 21 metals, its reflectance near 633 nm missed the measured one by 4 percentage points in the median, but by 19 to 28 in copper, TiN and AuAl₂, and in an earlier test by 38 in VN."}, "notes": ["The spectrum is that of independent particles, without local fields or spin–orbit coupling. The free electrons' damping isn't calculated, but taken as 0.1 eV. The transitions between bands are smeared by 0.1 eV, and their lifetimes, which would smooth peaks and dips, are left out.", "A reflectance is a flat surface's at normal incidence, and the colour is that of its mirror reflection in daylight. They and ε are means over polarisations. The film is free-standing and has that mean ε, and the sunlight is AM1.5G. The sphere is far smaller than the wavelength, and a value for a range is a mean over photon energy. The dip is the lowest clear local minimum from 390 to 750 nm, and its place is only rough.", "r²SCAN puts the filled d bands of Cu too high, so any transitions from them begin too low, in a true metal by some tenths of an eV.", "The lowest plasmon is taken as the first energy at which ε₁ rises through zero with an ε₂ under 2, or under 5 if that zero is sharp. The strongest peak of energy loss can lie far higher. Over 8 eV ε₁ often grazes zero, so the plasmon can be many eV wide, and another zero could have counted. Its energy hasn't been tested against measurement.", "The remaining notes are on the crystal's structure and ground state.", "r²SCAN puts grey tin, the reference for Sn, about 0.1 eV per atom too far below white tin, the metal (against the real difference in Mehl et al., arXiv:2010.07168). So a metal's formation energy can be about 0.1 eV too high for each Sn atom, as our fit to measured intermetallics also finds, with a wide scatter. That changes its energy above the hull only where elemental Sn is a competing phase."], "values": {"unscreened_plasma_energy_of_free_electrons_eV": 5.11, "least_unscreened_plasma_energy_over_polarisations_eV": 2.28, "polarisation_of_plasmon_and_onset": "across c", "lowest_plasmon_eV": 12.37, "interband_onset_eV": null, "reflectance_percent": {"450 nm": 62, "550 nm": 59, "633 nm": 59, "650 nm": 59}, "permittivity_at_633_nm": {"ε1": 0.08, "ε2": 25}, "dip_in_reflectance": {"wavelength_nm": 690, "reflectance_percent": 58}, "interband_ε2": {"0.5 eV": 46, "0.75 eV": 40, "1 eV": 27, "1.25 eV": 20, "1.5 eV": 25, "2 eV": 24, "3 eV": 18, "5 eV": 5.7}, "colour_CIELAB": {"L*": 81, "a*": 1, "b*": -2, "C*": 2}, "sunlight_absorbed_by_an_opaque_piece_percent": 37, "daylight_through_a_10_nm_film_percent": 18, "width_of_hyperbolic_range_eV": 0.0, "absorption_of_a_small_sphere_in_water_um2_per_um3": {"400 to 700 nm": 12, "700 to 1350 nm": 4.0}, "mean_interband_ε2_from_800_to_2500_nm": 30}, "structure": {"cell": {"a": 4.873, "c": 10.909}, "sites": [["Sr", "2a", 0, 0, 0], ["Cu", "2a", 0, 0, 0.3496], ["Sn", "2a", 0, 0, 0.5852], ["Sn", "4b", 0, 0.5, 0.25]], "relaxed_in": "r²SCAN", "starting_structure": "a calculated one from the Open Quantum Materials Database"}, "ground_state": {"method": "r²SCAN", "program": "dft", "energy_above_hull_meV_per_atom": 36, "magnetic_order": "none"}, "notes_on_the_results": {"notes": ["The free electrons' plasma energy is 5.11 eV (6.0 across c and 2.3 along c). The plasmon is given for light polarised across c, where the crystal conducts best. With the transitions between bands, the lowest plasmon lies at 12.37 eV, where that polarisation's ε₁ rises through zero and ε₂, with the free electrons' part, is 0.37.", "Up to 8 eV, the mean ε₂ of the transitions between bands has a local peak of 26 at 1.6 eV. For light polarised across c, the ε₂ of the transitions between bands is already over 1 at 0.3 eV, the lowest energy that is looked at, so no onset is given. A clear window, in which it stays under 1 just above the plasmon, is looked for only where the plasmon lies under 5 eV.", "At 633 nm, by axis, ε is −5.6 + 23i across c and 12 + 29i along c. Depending on the polarisation, it reflects 61% across c and 56% along c, a contrast of 5 points.", "The absorption of a small sphere of it in water has no strong, clear peak between 0.5 and 5 eV, but rises to 92 μm² per μm³ by 5 eV. The sphere's plasmon needs ε₁ near −3.5 and a small ε₂.", "From 0.39 eV to 2.64 eV, ε₁ is negative for one polarisation and positive for another. But to count as hyperbolic it has to be larger in size than ε₂ in both, and no such range is 0.05 eV wide. Within that stretch it comes nearest at 1.04 eV, where ε is −33 + 35i across c and 16 + 12i along c.", "The remaining notes are on the crystal's structure and ground state.", "Another structure of this formula, one from Alexandria in space group Cmcm, lies 27 meV per atom below the crystal."]}, "run_times": {"this_property": ["r²SCAN single point with independent-particle optics (5 atoms, 512 k-points, 79 bands, k·p interpolation between the k-points): 64 s on 4 vCPUs (AMD EPYC)."]}}